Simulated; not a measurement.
{"title": "Ligand exchange on a hydrogen-ended face, on Si(100)-(2×1), with one H on each dimer atom: Al(iBu)₃ binds at Si–H and loses iBu as isobutane", "sort": "ligand exchange on a hydrogen-ended face", "process": "Steps of this sort occur in a precursor's half-cycle of atomic layer deposition. These molecules and this surface are one of many combinations that were calculated for comparison, and need not be a working process.", "equation": "Si–H* + Al(iBu)₃ → Si–Al(iBu)₂* + isobutane", "notation": "A star marks what is bound to the surface. iBu is isobutyl.", "surface": "Si(100)-(2×1), with one H on each dimer atom", "molecules": ["Al(iBu)₃, triisobutylaluminium (TIBA)", "isobutane"], "series": [{"series": "on several surfaces: Al(iBu)₃ binds at X–H and loses iBu as isobutane", "what_changes": "the surface", "here": "Si(100)-(2×1), with one H on each dimer atom"}, {"series": "on Si(100)-(2×1), with one H on each dimer atom: AlL₃ binds at Si–H and loses L as HL", "what_changes": "the ligand L", "here": "iBu"}], "method": {"slab": "The slab was cut from the bulk crystal, with 7 atomic layers and an H-capped back. The lowest 2 layers and their H are held. The cell has r²SCAN+rVV10's own lattice constants. This is the flat monohydride, whereas a wafer that was last cleaned in HF is rougher and richer in H. For this record DFT relaxed all but the 32 held atoms of the slab's 80 (Si₅₆H₂₄), in a periodic cell of 10.87 by 10.87 Å at 90° (1.18 nm²) that is 27.5 Å high. Any DFT that went into making the slab beforehand, as for its lattice constants, was done in our DFT code, another plane-wave PAW code.", "dft": "Plane-wave PAW DFT in VASP 6.6.1, with a cutoff of 500 eV, a 2×2 mesh of k-points shifted from Γ by 0.5 and 0.5 of a step, Gaussian smearing of 0.01 eV and a dipole correction. Each gas is one molecule in a box, at the same cutoff. The PAW datasets are VASP's Al, C_GW_new, H_GW and Si, whose projectors are applied in real space on slabs. Structures were converged on r²SCAN+rVV10's own forces, to 0.03 eV/Å unless a doubt says otherwise, by our optimiser, in which a learned potential only chooses the next point. Each energy is then a single point from a fresh start, with its total moment held at a whole number. Where a closed shell on a slab had orbitals that polarise easily, or a narrow gap, a start with opposed moments was tried too, and a triplet if that won, if the gap was narrow or, in r²SCAN+rVV10, if one atom had filled and empty levels close together. A molecule with a small gap was tried at other total moments. Other methods began from r²SCAN+rVV10's moments, and on a slab kept an open shell's total. The lowest state is given, and that search can miss a lower one. The values in HSE06-D3(BJ), rev-vdW-DF2 and RPBE are such single points on r²SCAN+rVV10's structures, and not those methods' own minima or saddles. RPBE has no dispersion term, so can put a state that dispersion binds, as it does a large adsorbed molecule, far too high. Short launches in RPBE start each run, seed its spins, and print the charges of r²SCAN+rVV10's orbitals, which they then hold still. Their energies and forces, of which VASP can warn, aren't used.", "search": "Paths were searched with the potential PET-MAD (PET-MAD-S 1.6, learned from r²SCAN without spin), with D3(BJ) added. From 2 choices of reacting atoms it relaxed 224 poses with the bonds half made, tried to climb from 32 of them to saddles, and drove the bonds from 20 other starts, and found 35 paths, repeats included. A second learned potential made 175 further searches for saddles and relaxed 200 poses of the adsorbed gas. The path that is given began as the second potential's proposal. 6 of the lowest paths were then tried in DFT. The record gives one that runs downhill from the gas if there is one, and otherwise the lowest, preferring those without side reactions. Each saddle has a negative curvature in DFT, and was followed down on both sides. A lower path, or another reaction altogether, may exist. Any barrier between the gas and the path's start wasn't searched for in DFT.", "clusters": "A value “on a cluster” is the slab's in HSE06-D3(BJ), plus the named method's less HSE06-D3(BJ)'s on C12H37AlSi4, which is cut from each structure around the reacting atoms, with H on its 8 cut bonds. A gas is its own cluster. Those runs are PySCF's, all-electron and scalar-relativistic (X2C), with density fitting and no counterpoise correction. The functionals are in x2c-TZVPPall with added diffuse functions, and the VV10 and rVV10 terms are evaluated on densities that were converged without them. Whatever the cluster leaves out, such as most of a molecule's binding by dispersion, stays the hybrid's. As a test of the cut, the change from r²SCAN+rVV10 to HSE06-D3(BJ) in the barrier differs by 0.01 eV between cluster and slab, or 1% of that value. In six other cases, ωB97M-V's values on a cluster lay a mean 0.07 eV (6%) from its values on the whole slab in our DFT code, mostly binding more, and 0.19 eV (25%) for one adsorption.", "zero_point_terms": "They are harmonic, from the vibrations of 18 atoms at and around the reacting bonds, with all the others held. Each is for r²SCAN+rVV10's own states, and needn't suit a method whose value is between others. None is given for a value whose free molecule isn't wholly among those atoms. DFT's are from central differences of 0.03 Å, which soften the turning of an X–H, so that a free H₂'s or HF's reads up to about 200i cm⁻¹. "}, "known_errors": ["This sort of step hasn't been checked against measurements. Where 17 of our saddles' energies from the gas were set against experiments, mostly for small molecules on silicon and metals, r²SCAN+rVV10 was off by 0.38 eV on average (70% of their mean size), and too low in 16. On the same structures the error was 0.30 eV (55%) in rev-vdW-DF2, 0.28 eV (51%) in RPBE. These checks, and any counts of repeated searches, are from calculations in our DFT code, another code. On our DFT code's structures for 81 cases, VASP's barriers and energies differed from that code's by a mean 0.016 eV in r²SCAN+rVV10 (1.4% of their mean size), by 0.009 eV or less in HSE06-D3(BJ) and RPBE (under 1%), and by 0.031 eV in rev-vdW-DF2 (3%). In the 38 quickest of 64 cases that were repeated whole, r²SCAN+rVV10's values differed by a median 0.013 eV (1%). But three of those searches ended with another path or site, and had values up to fourfold, or 1.5 eV, apart.", "In 97 random steps of this kind, searched with one potential, a second search with twice the tries found a path more than 0.1 eV lower, or one with no barrier, in 16, where barriers averaged 0.9 eV. Three slower ones hadn't ended, and neither search can find a mechanism that wasn't among its routes.", "In our DFT code, a finer k-mesh moved barriers and reaction energies by under 0.01 eV on average (under 1%), and by 0.17 eV at most.", "Energies are electronic ones, extrapolated to no smearing, with no zero-point, thermal or entropy terms and no spin–orbit coupling. They hold for this slab and coverage, and the slab's size wasn't varied for this case."], "doubts": ["Some of these results are doubtful; see the notes after them."], "reacting_bonds": {"site_and_mechanism": "at a SiH bonded to three Si, with that group's own hydrogen", "bonds_to_form": ["H79–C85", "Al81–Si55"], "bonds_to_break": ["Si55–H79", "Al81–C85"]}, "outcome": "One saddle was found on the path.", "values": [{"quantity": "barrier", "definition": "The energy of the saddle less that of the adsorbed complex. The path itself starts 0.07 eV above the latter, and no barrier between those two was calculated.", "eV": {"r²SCAN+rVV10": 0.9, "HSE06-D3(BJ)": 0.93, "rev-vdW-DF2": 0.85, "RPBE": 1.03, "ωB97M-V on a cluster": 1.26}, "agreement": "The slab's 3 methods with dispersion span 0.08 eV, or 9% of r²SCAN+rVV10's value.", "zero_point_term_to_add_eV": {"r²SCAN+rVV10": -0.02}}, {"quantity": "saddle's energy from the gas", "definition": "The energy of the saddle less that of the reactants apart. It's negative where the saddle lies below the gas's level.", "eV": {"r²SCAN+rVV10": 0.05, "HSE06-D3(BJ)": -0.08, "rev-vdW-DF2": -0.01, "RPBE": 1.65, "ωB97M-V on a cluster": 0.28}, "agreement": "The slab's 3 methods with dispersion disagree on the sign, and span 0.13 eV. RPBE, without dispersion, has the same sign as r²SCAN+rVV10."}, {"quantity": "reverse barrier", "definition": "The energy of the saddle less that of the path's end.", "eV": {"r²SCAN+rVV10": 1.33, "HSE06-D3(BJ)": 1.45, "rev-vdW-DF2": 1.33, "RPBE": 1.64, "ωB97M-V on a cluster": 1.6}, "agreement": "The slab's 3 methods with dispersion span 0.12 eV, or 9% of r²SCAN+rVV10's value.", "zero_point_term_to_add_eV": {"r²SCAN+rVV10": -0.13}}, {"quantity": "largest rise", "definition": "Each method's own largest rise from one state to a later one, between the reactants and the products, among the states that it calculated. In r²SCAN+rVV10 it's from the adsorbed complex to the saddle.", "eV": {"r²SCAN+rVV10": 0.9, "HSE06-D3(BJ)": 0.93, "rev-vdW-DF2": 0.85, "RPBE": 1.65, "ωB97M-V on a cluster": 1.26}, "agreement": "The slab's 3 methods with dispersion span 0.08 eV, or 9% of r²SCAN+rVV10's value.", "zero_point_term_to_add_eV": {"r²SCAN+rVV10": -0.02}}, {"quantity": "adsorption energy", "definition": "The energy of the adsorbed complex less that of the reactants apart. It's negative where the gas binds, before it reacts. Only places near the reacting sites were searched.", "eV": {"r²SCAN+rVV10": -0.86, "HSE06-D3(BJ)": -1.01, "rev-vdW-DF2": -0.86, "RPBE": 0.62, "ωB97M-V on a cluster": -0.98}, "agreement": "The slab's 3 methods with dispersion agree on the sign, and span 0.15 eV, or 17% of r²SCAN+rVV10's value. RPBE, without dispersion, has the opposite sign to r²SCAN+rVV10."}, {"quantity": "reaction energy", "definition": "The energy of the products apart less that of the reactants apart. It's negative where the step releases energy. The surface after was relaxed from this path's end, and may not be in its lowest form.", "eV": {"r²SCAN+rVV10": -0.99, "HSE06-D3(BJ)": -1.2, "rev-vdW-DF2": -1.04, "RPBE": -0.46, "ωB97M-V on a cluster": -0.99}, "agreement": "The slab's 3 methods with dispersion agree on the sign, and span 0.21 eV, or 21% of r²SCAN+rVV10's value. RPBE, without dispersion, has the same sign as r²SCAN+rVV10."}, {"quantity": "reaction energy before anything leaves", "definition": "The energy of the path's end less that of the reactants apart.", "eV": {"r²SCAN+rVV10": -1.28, "HSE06-D3(BJ)": -1.52, "rev-vdW-DF2": -1.33, "RPBE": 0.01, "ωB97M-V on a cluster": -1.32}, "agreement": "The slab's 3 methods with dispersion agree on the sign, and span 0.24 eV, or 19% of r²SCAN+rVV10's value."}, {"quantity": "desorption energy of what leaves", "definition": "The energy of the products apart less that of the path's end. It includes the surface's relaxation afterwards, and no barrier to it was searched for.", "eV": {"r²SCAN+rVV10": 0.3, "HSE06-D3(BJ)": 0.32, "rev-vdW-DF2": 0.29, "RPBE": -0.47, "ωB97M-V on a cluster": 0.32}, "agreement": "The slab's 3 methods with dispersion agree on the sign, and span 0.03 eV, or 10% of r²SCAN+rVV10's value. RPBE, without dispersion, has the opposite sign to r²SCAN+rVV10."}], "rate_constants": {"about": "log₁₀ of rates in s⁻¹ over one saddle at one site, by harmonic transition-state theory. Each takes its method's energies, and r²SCAN+rVV10's quantum vibrations of the atoms that the zero-point terms cover, with those under 50 cm⁻¹ raised to that. The spread is that of the methods with dispersion. It isn't the whole error, since tunnelling, other paths, anharmonic motion and the other atoms' entropy are left out. None is given where a barrier is too low for the theory, or from a molecule that the method binds by under 3kT. They haven't been checked against measurements, and aren't rates of growth or etching.", "tables": [{"of": "From the adsorbed complex over the saddle. The molecule can desorb instead, so this doesn't rank gases by how readily they react.", "rates": [{"celsius": 100, "log10_per_second": {"r²SCAN+rVV10": 0.6, "HSE06-D3(BJ)": 0.3, "rev-vdW-DF2": 1.3, "RPBE": null, "ωB97M-V on a cluster": -4.2}, "spread_in_decades": 5.5}, {"celsius": 200, "log10_per_second": {"r²SCAN+rVV10": 3.2, "HSE06-D3(BJ)": 2.9, "rev-vdW-DF2": 3.7, "RPBE": null, "ωB97M-V on a cluster": -0.6}, "spread_in_decades": 4.3}, {"celsius": 300, "log10_per_second": {"r²SCAN+rVV10": 4.9, "HSE06-D3(BJ)": 4.7, "rev-vdW-DF2": 5.3, "RPBE": null, "ωB97M-V on a cluster": 1.7}, "spread_in_decades": 3.6}, {"celsius": 400, "log10_per_second": {"r²SCAN+rVV10": 6.0, "HSE06-D3(BJ)": 5.9, "rev-vdW-DF2": 6.4, "RPBE": null, "ωB97M-V on a cluster": 3.4}, "spread_in_decades": 3.0}]}, {"of": "Backwards from the path's end over the saddle. The molecule can desorb instead, so this doesn't rank gases by how readily they react.", "rates": [{"celsius": 100, "log10_per_second": {"r²SCAN+rVV10": -3.9, "HSE06-D3(BJ)": -5.5, "rev-vdW-DF2": -3.8, "RPBE": null, "ωB97M-V on a cluster": -7.5}, "spread_in_decades": 3.7}, {"celsius": 200, "log10_per_second": {"r²SCAN+rVV10": -0.5, "HSE06-D3(BJ)": -1.7, "rev-vdW-DF2": -0.4, "RPBE": null, "ωB97M-V on a cluster": -3.3}, "spread_in_decades": 2.9}, {"celsius": 300, "log10_per_second": {"r²SCAN+rVV10": 1.8, "HSE06-D3(BJ)": 0.8, "rev-vdW-DF2": 1.8, "RPBE": null, "ωB97M-V on a cluster": -0.6}, "spread_in_decades": 2.4}, {"celsius": 400, "log10_per_second": {"r²SCAN+rVV10": 3.4, "HSE06-D3(BJ)": 2.5, "rev-vdW-DF2": 3.4, "RPBE": null, "ωB97M-V on a cluster": 1.3}, "spread_in_decades": 2.1}]}]}, "notes": ["A separate search over sites and conformers found no product of this equation alone that lies more than 0.05 eV below this path's.", "HSE06-D3(BJ)'s exact exchange is on VASP's coarser grid (PRECFOCK = Fast). "], "states": {"about": "All of these are r²SCAN+rVV10's, unless a key names another method. An atom's number is its place in the cell, and a bonded neighbour is any atom within about 1.3 times the sum of the covalent radii, which at a saddle can be a mere contact. Energies count from the surface before the step, with any arriving gas far away. An imaginary wavenumber is from DFT's curvature along a direction that the optimiser's model gave, so its size is roughly a lower limit. Stiff vibrations are the harmonic ones above 1300 cm⁻¹, of the atoms around the reacting bonds alone. A slab's gap and edges are those of the whole thin slab at its k-points, surface states and underside included, so they aren't the material's own. Those points omit Γ, so they can overstate even the slab's gap, and serve only to compare states. Where a molecule has no bound empty level, its LUMO is a state of its box. The dipole is the whole cell's, and is positive where its positive end is on top. Bader's charges are left out where their basins were doubtful, and on a slab with covalent bonds between like atoms, where their signs can mislead. Hirshfeld's are on another scale, and are usually several times smaller. ", "in_order": [{"state": "the surface before the step", "is": "a minimum", "lengths_Å": {"Si55–H79": 1.49}, "stiff_vibrations_per_cm": [2153, 2159], "bonded_neighbours_Å": {"Si55": "H79 1.49, Si47 2.35, Si42 2.36, Si54 2.41", "H79": "Si55 1.49"}, "hirshfeld_charges_e": {"Si55": 0.07, "H79": -0.07}, "gap_eV": {"r²SCAN+rVV10": 1.69, "HSE06-D3(BJ)": 2.12}, "band_edges_from_the_vacuum_eV": {"r²SCAN+rVV10": {"highest_filled": -5.25, "lowest_empty": -3.56}, "HSE06-D3(BJ)": {"highest_filled": -5.5, "lowest_empty": -3.38}}, "dipole_e_Å": 0.04}, {"state": "the arriving gas", "is": "a molecule of AlC₁₂H₂₇", "lengths_Å": {"Al81–C85": 1.97}, "bonded_neighbours_Å": {"Al81": "C98 1.96, C85 1.97, C111 1.97", "C85": "H94 1.10, H93 1.10, C83 1.54, Al81 1.97"}, "hirshfeld_charges_e": {"Al81": 0.51, "C85": -0.22}, "homo_lumo_gap_eV": {"r²SCAN+rVV10": 5.05, "HSE06-D3(BJ)": 5.78}}, {"state": "the adsorbed complex", "is": "a minimum off the path, the lowest that was found with the gas whole, which may lie at another site", "energy_eV": -0.86, "lengths_Å": {"Al81–C85": 1.98, "Al81–H79": 2.14, "Al81–Si55": 3.39}, "bonded_neighbours_Å": {"Si55": "H79 1.52, Si47 2.36, Si42 2.36, Si54 2.41", "H79": "Si55 1.52", "Al81": "C98 1.98, C111 1.98, C85 1.98", "C85": "H93 1.10, H94 1.10, C83 1.54, Al81 1.98"}, "hirshfeld_charges_e": {"Si55": 0.1, "H79": -0.06, "Al81": 0.44, "C85": -0.21}, "gap_eV": {"r²SCAN+rVV10": 1.68, "HSE06-D3(BJ)": 2.12}, "dipole_e_Å": -0.09}, {"state": "the path's start", "is": "a minimum", "energy_eV": -0.79, "lengths_Å": {"H79–C85": 2.81, "Al81–Si55": 3.34, "Si55–H79": 1.51, "Al81–C85": 1.98}, "other_bonds_since_the_reactants": "H79–Al81 formed"}, {"state": "the saddle", "is": "a saddle", "energy_eV": 0.05, "lengths_Å": {"H79–C85": 1.61, "Al81–Si55": 2.69, "Si55–H79": 1.84, "Al81–C85": 2.14}, "angles_deg": {"Si55–H79–C85": 172, "Al81–C85–H79": 52, "H79–Si55–Al81": 39, "C85–Al81–Si55": 90}, "imaginary_wavenumber_per_cm": 1065, "bonded_neighbours_Å": {"Si55": "H79 1.84, Si42 2.37, Si47 2.37, Si54 2.41, Al81 2.69", "H79": "Al81 1.70, Si55 1.84", "Al81": "H79 1.70, C98 1.97, C111 1.97, C85 2.14, Si55 2.69", "C85": "H93 1.10, H94 1.10, C83 1.53, Al81 2.14"}, "hirshfeld_charges_e": {"Si55": 0.01, "H79": -0.01, "Al81": 0.39, "C85": -0.14}, "gap_eV": {"r²SCAN+rVV10": 1.7, "HSE06-D3(BJ)": 2.13}, "dipole_e_Å": 0.26}, {"state": "the path's end", "is": "a minimum", "energy_eV": -1.28, "lengths_Å": {"H79–C85": 1.1, "Al81–Si55": 2.46, "Si55–H79": 3.2, "Al81–C85": 3.5}, "bonded_neighbours_Å": {"Si55": "Si42 2.37, Si47 2.37, Si54 2.41, Al81 2.46", "H79": "C85 1.10", "Al81": "C98 1.96, C111 1.97, Si55 2.46", "C85": "H94 1.09, H93 1.10, H79 1.10, C83 1.52"}, "hirshfeld_charges_e": {"Si55": -0.05, "H79": 0.02, "Al81": 0.41, "C85": -0.1}, "gap_eV": {"r²SCAN+rVV10": 1.69, "HSE06-D3(BJ)": 2.12}, "dipole_e_Å": 0.28}, {"state": "the surface after the step", "is": "a minimum", "lengths_Å": {"Al81–Si55": 2.46}, "stiff_vibrations_per_cm": [1403, 1417, 2144, 2960, 2987, 2999, 3035], "bonded_neighbours_Å": {"Si55": "Si47 2.37, Si42 2.37, Si54 2.41, Al81 2.46", "Al81": "C98 1.96, C111 1.96, Si55 2.46"}, "hirshfeld_charges_e": {"Si55": -0.06, "Al81": 0.43}, "gap_eV": {"r²SCAN+rVV10": 1.7, "HSE06-D3(BJ)": 2.13}, "band_edges_from_the_vacuum_eV": {"r²SCAN+rVV10": {"highest_filled": -4.93, "lowest_empty": -3.23}, "HSE06-D3(BJ)": {"highest_filled": -5.19, "lowest_empty": -3.06}}, "dipole_e_Å": 0.26}, {"state": "the leaving gas", "is": "a molecule of C₄H₁₀", "lengths_Å": {"H79–C85": 1.09}, "stiff_vibrations_per_cm": [1331, 1392, 1485, 1487, 2992, 3009, 3079, 3089], "bonded_neighbours_Å": {"H79": "C85 1.09", "C85": "H79 1.09, H93 1.09, H94 1.10, C83 1.53"}, "hirshfeld_charges_e": {"H79": 0.04, "C85": -0.11}, "homo_lumo_gap_eV": {"r²SCAN+rVV10": 7.72, "HSE06-D3(BJ)": 8.11}}]}, "structures": {"about": "Positions in Å of the reacting groups and the atoms that hold them, with the vacuum along +z. The slab is periodic in its plane, so two bonded atoms may be printed a cell apart. The minima and saddles are r²SCAN+rVV10's.", "the path's start": "Si42 6.85 9.43 13.71; Si47 9.60 12.17 13.73; Si54 10.36 8.63 14.94; Si55 8.67 10.34 14.88; H79 8.20 10.70 16.28; Al81 8.81 11.44 18.04; C82 5.34 10.89 17.87; C83 6.13 10.83 19.18; C84 5.33 10.06 20.23; C85 7.53 10.23 18.97; H86 4.40 11.42 18.00; H87 5.90 11.38 17.08; H88 5.11 9.87 17.53; H89 6.24 11.86 19.55; H90 5.86 10.03 21.19; H91 5.18 9.02 19.91; H92 4.35 10.50 20.40; H93 7.44 9.26 18.45; H94 7.97 9.98 19.95; C95 7.44 15.23 19.31; C96 8.44 14.08 19.13; C97 9.87 14.61 19.18; C98 8.18 13.30 17.83; H99 6.41 14.86 19.32; H100 7.61 15.77 20.25; H101 7.53 15.94 18.49; H102 8.30 13.41 20.00; H103 10.07 15.15 20.11; H104 10.60 13.80 19.10; H105 10.04 15.29 18.34; H106 8.61 13.86 16.98; H107 7.10 13.26 17.64; C108 12.52 9.31 18.78; C109 11.12 9.87 19.03; C110 11.05 10.46 20.44; C111 10.72 10.93 18.00; H112 12.80 8.55 19.52; H113 12.59 8.85 17.78; H114 13.26 10.11 18.82; H115 10.41 9.03 18.98; H116 10.06 10.87 20.66; H117 11.27 9.71 21.21; H118 11.77 11.27 20.54; H119 11.37 11.81 18.13; H120 10.98 10.56 16.99", "the saddle": "Si42 6.89 9.45 13.75; Si47 9.59 12.14 13.74; Si54 10.36 8.64 14.92; Si55 8.67 10.36 15.01; H79 7.98 10.20 16.70; Al81 8.91 11.39 17.48; C82 5.25 10.78 17.58; C83 6.24 10.56 18.72; C84 5.60 9.70 19.81; C85 7.54 9.92 18.22; H86 4.39 11.36 17.92; H87 5.70 11.32 16.74; H88 4.88 9.83 17.20; H89 6.48 11.54 19.16; H90 6.28 9.57 20.66; H91 5.36 8.71 19.42; H92 4.67 10.15 20.18; H93 7.32 8.94 17.78; H94 8.22 9.68 19.06; C95 7.08 14.95 19.04; C96 8.18 13.90 18.89; C97 9.56 14.54 19.06; C98 8.07 13.16 17.54; H99 6.09 14.49 18.97; H100 7.15 15.46 20.01; H101 7.16 15.70 18.25; H102 8.05 13.17 19.71; H103 9.65 15.03 20.03; H104 10.36 13.80 18.97; H105 9.72 15.29 18.27; H106 8.46 13.82 16.75; H107 7.01 13.02 17.29; C108 12.46 9.65 19.33; C109 10.99 10.05 19.20; C110 10.51 10.77 20.46; C111 10.77 10.92 17.95; H112 12.63 9.02 20.21; H113 12.81 9.11 18.45; H114 13.08 10.55 19.44; H115 10.41 9.12 19.09; H116 9.46 11.05 20.40; H117 10.64 10.15 21.35; H118 11.09 11.69 20.60; H119 11.33 11.86 18.08; H120 11.25 10.43 17.09", "the path's end": "Si42 6.88 9.46 13.77; Si47 9.59 12.11 13.69; Si54 10.36 8.66 14.92; Si55 8.67 10.37 15.02; H79 7.42 9.47 17.83; Al81 8.99 11.52 17.17; C82 4.88 10.52 18.07; C83 5.90 10.27 19.18; C84 5.20 9.88 20.48; C85 6.91 9.20 18.77; H86 4.20 11.34 18.34; H87 5.36 10.78 17.13; H88 4.28 9.63 17.90; H89 6.45 11.21 19.36; H90 5.92 9.72 21.29; H91 4.64 8.95 20.34; H92 4.50 10.65 20.80; H93 6.41 8.25 18.57; H94 7.66 9.04 19.54; C95 6.82 14.75 19.16; C96 7.99 13.79 18.93; C97 9.31 14.55 18.95; C98 7.81 13.01 17.62; H99 5.87 14.20 19.19; H100 6.92 15.29 20.11; H101 6.76 15.48 18.35; H102 8.00 13.07 19.77; H103 9.44 15.11 19.88; H104 10.17 13.88 18.85; H105 9.35 15.26 18.12; H106 7.88 13.72 16.78; H107 6.78 12.63 17.56; C108 11.99 9.46 19.60; C109 10.59 9.96 19.23; C110 9.91 10.59 20.44; C111 10.66 10.95 18.06; H112 11.96 8.75 20.43; H113 12.47 8.97 18.75; H114 12.62 10.30 19.90; H115 10.00 9.08 18.92; H116 8.89 10.93 20.20; H117 9.83 9.88 21.27; H118 10.47 11.46 20.78; H119 11.20 11.85 18.40; H120 11.30 10.52 17.27"}, "notes_on_the_results": {"doubts": ["In the saddle the molecule comes within 2.6 Å of its periodic image, so the values are those of a crowded layer."]}, "run_times": ["search for the step's paths with the learned potential PET-MAD and D3(BJ) (120 atoms): 2,786 s on 16 vCPUs (AMD EPYC).", "first guesses at the step's saddles with the learned potential PET-MAD and D3(BJ) (120 atoms): 522 s on 16 vCPUs (AMD EPYC).", "searches for saddles and their ends with a learned potential, and not DFT, 3 runs (120 atoms): 28 to 104 s each on one shared H100.", "relaxations with a learned potential, and not DFT, 2 runs (106 to 120 atoms): 34 to 48 s each on one shared H100.", "checks of the proposed structures with the learned potential PET-MAD and D3(BJ), 2 runs (120 atoms): 56 to 161 s each on 8 vCPUs (AMD EPYC, Intel Xeon).", "search for the lowest product with the learned potential PET-MAD and D3(BJ) (120 atoms): 827 s on 16 vCPUs (AMD EPYC).", "single points of a molecule or a capped cluster in HSE06-D3(BJ), ωB97M-V, r²SCAN+rVV10, in a triple-zeta basis, in PySCF, 2 runs (14 atoms): 44 to 63 s each on 8 vCPUs (AMD EPYC).", "single points of a molecule or a capped cluster in HSE06-D3(BJ), ωB97M-V, r²SCAN+rVV10, in a triple-zeta basis, in PySCF, 2 runs (40 atoms): 228 to 374 s each on 16 vCPUs (AMD EPYC, Intel Xeon).", "single points of a molecule or a capped cluster in HSE06-D3(BJ), ωB97M-V, r²SCAN+rVV10, in a triple-zeta basis, in PySCF, in which at least one calculation stopped for want of memory, 3 runs (54 atoms): 270 to 316 s each on 16 vCPUs (AMD EPYC, Intel Xeon).", "single points of a molecule or a capped cluster in HSE06-D3(BJ), ωB97M-V, r²SCAN+rVV10, in a triple-zeta basis, in PySCF, 3 runs (54 atoms): 468 to 519 s each on 32 vCPUs (Intel Xeon)."]}